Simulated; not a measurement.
{"formula": "TlHF3", "space_group": "C2/c", "property": "effective masses", "method": {"name": "r²SCAN without spin–orbit coupling or phonons, as the bare bands' conductivity masses, averaged over each edge's carriers at 300 K", "program": "The DFT code and BoltzTraP2 26.3.1", "known_error": "In our tests against HSE06 with spin–orbit coupling, r²SCAN's mean masses were 8% off for the electrons of 12 semiconductors and 13% off for the holes of nine, which were mostly too light."}, "notes": ["A carrier's mass is the harmonic mean over directions.", "The distance to the next band is the least at one k-point, among the states within 0.1 eV of the edge.", "Coordinates of k are in the reciprocal axes of the conventional cell.", "The remaining notes are on the crystal's structure and ground state.", "The gap of a halide in r²SCAN is typically 25 to 35% too narrow, by our tests."], "structure": {"cell": {"a": 9.312, "b": 10.395, "c": 5.688, "beta": 106.37}, "sites": [["Tl", "4e", 0, 0.0951, 0.25], ["Tl", "4e", 0, 0.6062, 0.25], ["H", "8f", 0.251, 0.2, 0.778], ["F", "8f", 0.1162, 0.2888, 0.0996], ["F", "8f", 0.1378, 0.202, 0.6766], ["F", "8f", 0.1413, 0.4592, 0.5279]], "relaxed_in": "r²SCAN", "starting_structure": "a calculated one from the Alexandria database"}, "values": {"electron_mass_mₑ": 2.1, "electron_masses_by_direction_mₑ": {"at 2° from c": 1.1, "at 2° from the normal to the bc plane": 2.2, "along b": 9.4}, "electron_density_of_states_mass_mₑ": 3.7, "effective_density_of_conduction_states_at_300_K_per_cm3": 1.8e+20, "conduction_bottom_at": "near k = (0.4, 0, −0.01)", "distance_to_the_next_conduction_band_eV": 1.25, "hole_mass_mₑ": 1.6, "hole_masses_by_direction_mₑ": {"at 3° from c": 0.91, "along b": 1.8, "at 3° from the normal to the bc plane": 5.7}, "hole_density_of_states_mass_mₑ": 1.9, "effective_density_of_valence_states_at_300_K_per_cm3": 6.6e+19, "valence_top_at": "Γ", "distance_to_the_next_valence_band_eV": 1.49}, "ground_state": {"method": "r²SCAN", "program": "dft", "energy_above_hull_meV_per_atom": 47, "magnetic_order": "none"}, "run_times": {"this_property": ["r²SCAN single point with band energies, 5 runs (20 atoms, 40 k-points): from 8 s (bands at 72 k-points) to 17 s (bands at 320 k-points) on 16 vCPUs (Intel Xeon), summing to 65 s.", "r²SCAN single point with band energies (20 atoms, 40 k-points, bands at 1 k-point): 9 s on 4 vCPUs (Intel Xeon).", "BoltzTraP2, band interpolation and Boltzmann transport (20 atoms, 2 bands, 570 irreducible k-points): 6 s on 4 vCPUs (AMD EPYC).", "Together these used 18 vCPU-minutes."]}}